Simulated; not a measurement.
{"formula": "Ti2ZnGa3", "space_group": "Cmmm", "property": "surface energy and work function", "of": {"face": "(1 3 1)", "termination": "Ti2ZnGa3, with Ti2ZnGa3 at 2.27 Å beneath it as cut"}, "method": {"name": "r²SCAN on a slab", "program": "dft", "known_error": "In our r²SCAN tests, work functions were 0.2 eV too low on average and up to 0.7 (37 faces of 16 crystals), and five elements' mean surface energies within 21% of measurement; compounds' are untested."}, "notes": ["The surface stress is rough: in our test on one face of a metal, it went from 0.8 to 1.9 N/m with the mesh and the thickness.", "The cut breaks 19.9 Ti–Ga (2.69 to 2.85 Å), 10.0 Zn–Ga (2.74 to 2.82 Å), 7.5 Ga–Ga (2.66 to 2.88 Å), 5.0 Ti–Zn (2.75 Å) and 2.5 Ti–Ti (2.93 Å) bonds per nm², for the two new faces together.", "The slab is bare and stoichiometric. A learned potential (PET-OMat) chose its cut and starting positions, from which r²SCAN relaxed it. A reconstruction may have been missed, and no other thickness was tried."], "structure": {"cell": {"a": 3.792, "b": 12.101, "c": 3.967}, "sites": [["Ti", "4i", 0, 0.3421, 0], ["Zn", "2c", 0.5, 0, 0.5], ["Ga", "2a", 0, 0, 0], ["Ga", "4j", 0, 0.1731, 0.5]], "relaxed_in": "r²SCAN", "starting_structure": "a calculated one from the Alexandria database", "slab": {"atoms": 30, "thickness_A": 11.3, "surface_cell": {"a": 5.49, "b": 7.48, "gamma": 102.0}}}, "values": {"surface_energy_J_per_m2": 1.46, "work_function_eV": 4.41, "tensile_surface_stress_averaged_over_directions_N_per_m": 2.3, "outer_atoms_move_out_from_slab_middle_A": {"Ti": -0.13, "Ga": {"least": 0.09, "greatest": 0.23}, "Zn": 0.17}}, "ground_state": {"method": "r²SCAN", "program": "dft", "energy_above_hull_meV_per_atom": 0, "magnetic_order": "none"}, "run_times": {"this_property": ["The learned potential PET-OMat, first guess at the structure, which DFT may not use (6 atoms): 12 s on 4 vCPUs (AMD EPYC).", "The learned potential PET-OMat, screening and relaxations of candidate slabs, 3 runs (at most 112 atoms): from 24 s (1 face) to 2.9 min (14 faces) on 16 vCPUs, summing to 3.9 min.", "r²SCAN relaxation in a fixed cell (30 atoms, 35 k-points, cell with vacuum, 5 steps): 4 s on one H100 GPU.", "r²SCAN relaxation in a fixed cell, 3 runs (cell with vacuum): from 15 s (18 atoms, 100 k-points, 4 steps) to 47 s (24 atoms, 60 k-points, 5 steps) on 16 vCPUs (AMD EPYC), summing to 1.7 min.", "r²SCAN single point, 3 runs: from 25 s (6 atoms, 2,310 k-points) to 2.1 min (30 atoms, 80 k-points, cell with vacuum) on 4 vCPUs, summing to 4.0 min.", "r²SCAN single point, 5 runs: from 15 s (6 atoms, 2,295 k-points) to 58 s (24 atoms, 135 k-points, cell with vacuum) on 16 vCPUs (AMD EPYC), summing to 2.6 min.", "Together these used 2.5 vCPU-hours and 4 s of an H100.", "These runs were for 4 cuts of its faces together."]}}